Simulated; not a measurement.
{"formula": "Y4Pd3Ga16", "space_group": "P4/mmm", "property": "electric field gradients and quadrupole couplings", "method": {"name": "r²SCAN", "program": "our DFT code", "known_error": "In our tests on 74 crystals, 83 quadrupole couplings of various elements lay typically 10% from the measured ones, and within 25% four times in five, though small ones can be far off."}, "notes": ["The gradients are for atoms at rest. Vzz is the tensor's principal value of largest size. A coupling is the size of eQVzz/h, for the isotope's tabulated quadrupole moment Q (Stone, IAEA, INDC(NDS)-0833, 2021). A site's number counts its element's sites in the structure's order."], "caution": "Some of these results are doubtful; see the notes after them.", "structure": {"cell": {"a": 6.172, "c": 11.001}, "sites": [["Y", "4i", 0, 0.5, 0.1898], ["Pd", "1a", 0, 0, 0], ["Pd", "2e", 0, 0.5, 0.5], ["Ga", "2g", 0, 0, 0.2332], ["Ga", "2h", 0.5, 0.5, 0.2], ["Ga", "4j", 0.2907, 0.2907, 0], ["Ga", "8r", 0.2547, 0.2547, 0.3765]], "relaxed_in": "r²SCAN", "starting_structure": "a calculated one from the Alexandria database"}, "values": {"sites": {"Y": {"Vzz_1e21_V_per_m2": 3.15, "asymmetry": 0.35}, "Pd1": {"Vzz_1e21_V_per_m2": null}, "Pd2": {"Vzz_1e21_V_per_m2": 1.2, "asymmetry": 0.7, "isotope": "105Pd", "quadrupole_coupling_size_MHz": 19.2, "highest_NQR_line_MHz": 5.33}, "Ga1": {"Vzz_1e21_V_per_m2": -0.11, "asymmetry": 0.0, "Vzz_axis": "along c (towards a neighbouring Pd)", "isotope": "69Ga", "quadrupole_coupling_size_MHz": 0.458, "highest_NQR_line_MHz": 0.229}, "Ga2": {"Vzz_1e21_V_per_m2": 4.98, "asymmetry": 0.0, "Vzz_axis": "along c", "isotope": "69Ga", "quadrupole_coupling_size_MHz": 20.6, "highest_NQR_line_MHz": 10.3}, "Ga3": {"Vzz_1e21_V_per_m2": -3.08, "asymmetry": 0.53, "Vzz_axis": "at right angles to c", "isotope": "69Ga", "quadrupole_coupling_size_MHz": 12.7, "highest_NQR_line_MHz": 6.65}, "Ga4": {"Vzz_1e21_V_per_m2": 9.75, "asymmetry": 0.21, "Vzz_axis": "at 85° to its shortest bond (to Pd)", "isotope": "69Ga", "quadrupole_coupling_size_MHz": 40.3, "highest_NQR_line_MHz": 20.3}}}, "ground_state": {"method": "r²SCAN", "program": "our DFT code", "energy_above_hull_meV_per_atom": 0, "magnetic_order": "none"}, "notes_on_the_results": {"notes": ["In 10²¹ V/m², Vzz comes out as −0.24 (asymmetry 0.00) at Pd1. That isn't given as a value, since it changes much with the k-points.", "At Ga1, a coarser mesh of k-points changes the gradient by 17%.", "By Löwdin's projections, Ga2's p orbital along the axis of Vzz holds 0.62 electrons, and the two across it 0.75 each on average; Ga3's p orbital along the axis of Vzz holds 0.76 electrons, and the two across it 0.71 each on average; Ga4's p orbital along the axis of Vzz holds 0.54 electrons, and the two across it 0.76 each on average. These counts move charge from anions to cations, so they compare only between sites with like neighbours, and to about 0.03 electron. In our tests such counts followed large changes of a gradient, but not always those of about 10%.", "The gradient at Pd2 is what is left of large parts that cancel. In our repeats of gradients over 0.3 × 10²¹ V/m² that passed our other checks, our DFT code's and VASP's sizes differed by over a quarter at 3 of 36 sites of Pd and 12 of 55 of Pt.", "At Y and Pd2, a coarser mesh of k-points may change the gradient by up to a quarter, or by 0.04 × 10²¹ V/m² where it is small."]}, "run_times": {"this_property": ["Our DFT code, r²SCAN single point with electric field gradients, 2 runs (23 atoms): 20 s (192 k-points) and 25 s (486 k-points) on 16 vCPUs.", "Our DFT code, r²SCAN single point (23 atoms, 192 k-points): 28 s on 16 vCPUs (Intel Xeon).", "Together these used 19 vCPU-minutes."]}}